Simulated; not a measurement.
{"material": "Ti(0001) on ThO₂(110) (fluorite structure)", "family": "metal films on oxides and halides", "design": {"metal": "Ti(0001)", "substrate": "ThO2(110)"}, "interface": "Ti(0001) on ThO₂(110) (fluorite structure)", "metal_structure": "hcp", "model": "A clean film on a clean face, at 0 K. It is strained to a common cell with at least six of its atoms to a layer, and never to a smaller one or a multiple of that, even where the two lattices match, so it usually meets the face at many different sites. The work of adhesion is the work to part them, or twice the metal's surface energy if that is less. The contact angle follows from it by the Young–Dupré equation.", "method": "r²SCAN+rVV10 with PAW at 450 eV, in the DFT code. The learned potential PET-MAD searched for the face's reconstruction and the film's placing, and DFT relaxed the lowest that it found, with the ceramic's lower half held and the film's outer layers rigid. There is no dipole correction. Each material's crystal and surface energy, and an insulator's band edges, were calculated once beforehand, and aren't among this design's timed runs.", "check_against_measurements": {"summary": "The work of adhesion was compared with published wetting, mostly read at second hand (Harding 1970, Ogino 1973, Li 1992, Gladkikh 2015, and others). Nearly all is of liquid drops, whose works were divided by 0.78, the median ratio of the liquids' measured tensions to the calculated surface energies. On 46 pairs, changes were 0.73 J/m² off, against 0.84 for predicting none, but changes of substrate alone were no better than predicting none, and Fe, Co and Ni on silica came out about 1 J/m² too low. So the least change is supported only for a change of metal. A single contact angle, fitted to all pairs, does better, at 0.60. Pairs that reacted in the laboratory were left out, though some are allowed here, such as Ti on MgO. The angle was not scored, and the height and the barrier are unchecked. Three pairs that were found later, on Y₂O₃ and BaTiO₃, were missed by 0.4 to 0.6 J/m², and leave those figures nearly as they are. Only 16 of the listed crystals were compared, so the rest are unchecked, as are films of Sb, Bi and compounds.", "properties": {"work of adhesion": {"bar": "missed, with an error in a change of 0.73 J/m² where at most 0.45 was allowed, and 73% of signs right where 80% were needed", "least_change_taken_as_resolved": "0.8 J/m²"}}, "failed": {"a work of adhesion's change between two substrates": "an error in a change of 0.68 J/m², against a bar of 0.45 and 0.60 for predicting no change"}}, "work_of_adhesion_J_per_m2": 1.87, "work_to_part_J_per_m2": 1.87, "work_to_part_before_sides_relax_J_per_m2": 3.27, "work_to_part_by_PET_MAD_J_per_m2": 1.62, "given_back_as_sides_relax_J_per_m2": {"film": 0.51, "ceramic": 0.88}, "contact_angle_degrees": 103, "metal_surface_energy_J_per_m2": 2.4, "ceramic_surface_energy_mean_of_both_faces_J_per_m2": 1.63, "first_layer_above_highest_ceramic_atom_angstrom": 1.51, "first_layer_to_nearest_ceramic_atom": {"Ti–O": {"least_angstrom": 2.01, "mean_angstrom": 2.5, "film_atoms": 12, "film_atoms_near_the_least": 9, "near_means_within_angstrom": 0.35}, "Ti–Th": {"least_angstrom": 2.9, "mean_angstrom": 3.2, "film_atoms": 12, "film_atoms_near_the_least": 9, "near_means_within_angstrom": 0.35}}, "in_the_top_angstrom_of_a_cell_of_the_bare_face": "2 O and 1 Th", "area_angstrom2": 88.3, "film_principal_strains": [0.0386, -0.046], "angle_as_laid_between_film_shortest_in_plane_bond_and_face_shortest_repeat_degrees": 27.9, "k_mesh": [5, 2, 1], "electron_barrier_with_HSE06_edges_eV": 1.33, "ceramic_HSE06_gap_on_its_mesh_eV": 6.26, "barrier_range_over_the_middle_atoms_eV": 0.64, "barrier_definition": "The bulk's HSE06 conduction edge, lined up on the electrostatic potential at the slab's middle atoms, less the slab's r²SCAN+rVV10 Fermi level. The range is the span of those atoms' line-ups. That span is between single sites of a thin, relaxed slab, and isn't the mean's error. In 173 test designs the innermost atoms alone moved the mean by at most about 0.25 eV.", "bulk_HSE06_and_r2SCAN_edges_seconds_on_16_CPUs": 8, "structure_relaxed_by_PET_MAD": {"cell_angstrom": [[0.0, 5.587, 0.0], [-15.802, 0.0, 0.0], [0.0, 0.0, 28.254]], "elements": ["O", "O", "O", "O", "Th", "Th", "Th", "Th", "O", "O", "O", "O", "O", "O", "O", "O", "Th", "Th", "Th", "Th", "O", "O", "O", "O", "O", "O", "O", "O", "Th", "Th", "Th", "Th", "O", "O", "O", "O", "O", "O", "O", "O", "Th", "Th", "Th", "Th", "O", "O", "O", "O", "O", "O", "O", "O", "Th", "Th", "Th", "Th", "O", "O", "O", "O", "Ti", "Ti", "Ti", "Ti", "Ti", "Ti", "Ti", "Ti", "Ti", "Ti", "Ti", "Ti", "Ti", "Ti", "Ti", "Ti", "Ti", "Ti", "Ti", "Ti", "Ti", "Ti", "Ti", "Ti", "Ti", "Ti", "Ti", "Ti", "Ti", "Ti", "Ti", "Ti", "Ti", "Ti", "Ti", "Ti", "Ti", "Ti", "Ti", "Ti", "Ti", "Ti", "Ti", "Ti", "Ti", "Ti", "Ti", "Ti"], "positions_angstrom": [[-9.876, 4.272, 5.5], [-5.926, 4.272, 5.5], [-1.975, 4.272, 5.5], [-13.827, 4.272, 5.5], [-11.851, 0.001, 5.588], [-7.9, 0.001, 5.588], [-3.95, 0.001, 5.588], [-15.801, 0.001, 5.588], [-9.876, 1.316, 5.5], [-5.926, 1.316, 5.5], [-1.975, 1.316, 5.5], [-13.827, 1.316, 5.5], [-11.851, 1.381, 7.403], [-7.901, 1.381, 7.403], [-3.95, 1.381, 7.403], [-15.802, 1.381, 7.403], [-9.876, 2.794, 7.338], [-5.925, 2.794, 7.338], [-1.975, 2.794, 7.338], [-13.826, 2.794, 7.338], [-11.851, 4.206, 7.403], [-7.901, 4.206, 7.403], [-3.95, 4.206, 7.403], [-15.802, 4.206, 7.403], [-9.876, 4.19, 9.384], [-5.926, 4.19, 9.384], [-1.975, 4.19, 9.384], [-13.827, 4.19, 9.384], [-11.852, 0.0, 9.384], [-7.901, 0.0, 9.384], [-3.95, 0.0, 9.384], [0.0, 0.0, 9.384], [-9.876, 1.397, 9.384], [-5.926, 1.397, 9.384], [-1.975, 1.397, 9.384], [-13.827, 1.397, 9.384], [-11.851, 1.446, 11.334], [-7.894, 1.446, 11.286], [-3.955, 1.425, 11.46], [-15.809, 1.436, 11.29], [-9.918, 2.791, 11.242], [-5.911, 2.799, 11.411], [-1.99, 2.796, 11.412], [-13.787, 2.786, 11.24], [-11.856, 4.248, 11.513], [-7.968, 4.155, 11.378], [-3.958, 4.184, 11.446], [-15.732, 4.148, 11.37], [-10.22, 4.271, 14.415], [-6.038, 4.202, 13.498], [-1.86, 4.216, 13.462], [-13.54, 4.292, 14.406], [-11.86, 0.364, 13.508], [-7.943, 0.057, 13.142], [-3.973, -0.004, 13.423], [-15.749, 0.036, 13.142], [-9.795, 1.59, 13.301], [-6.071, 1.325, 13.49], [-1.825, 1.324, 13.462], [-13.904, 1.587, 13.309], [-11.868, 3.886, 15.758], [-11.821, 6.82, 16.32], [-14.476, 5.224, 15.975], [-17.387, 4.138, 15.42], [-14.212, 7.976, 15.146], [-17.335, 6.921, 15.471], [-19.714, 5.536, 16.312], [-22.192, 4.111, 15.447], [-19.71, 8.322, 15.999], [-22.249, 6.903, 15.532], [-25.123, 5.313, 15.941], [-25.321, 8.027, 15.135], [-10.696, 5.389, 18.246], [-10.555, 8.34, 17.992], [-13.555, 6.917, 18.154], [-16.169, 5.59, 18.044], [-13.271, 4.06, 18.111], [-15.835, 8.461, 17.686], [-18.557, 7.018, 18.181], [-21.45, 5.508, 18.129], [-18.549, 4.059, 18.175], [-21.237, 8.301, 18.048], [-23.932, 6.897, 17.956], [-23.851, 4.022, 17.978], [-11.829, 4.11, 20.441], [-11.829, 6.904, 20.441], [-14.463, 5.507, 20.441], [-17.097, 4.11, 20.441], [-14.463, 8.301, 20.441], [-17.097, 6.904, 20.441], [-19.73, 5.507, 20.441], [-22.364, 4.11, 20.441], [-19.73, 8.301, 20.441], [-22.364, 6.904, 20.441], [-24.998, 5.507, 20.441], [-24.998, 8.301, 20.441], [-10.952, 5.507, 22.754], [-10.952, 8.301, 22.754], [-13.585, 6.904, 22.754], [-16.219, 5.507, 22.754], [-13.585, 4.11, 22.754], [-16.219, 8.301, 22.754], [-18.852, 6.904, 22.754], [-21.486, 5.507, 22.754], [-18.852, 4.11, 22.754], [-21.486, 8.301, 22.754], [-24.12, 6.904, 22.754], [-24.12, 4.11, 22.754]]}, "structure_relaxed_by_DFT": {"cell_angstrom": [[0.0, 5.587, 0.0], [-15.802, 0.0, 0.0], [0.0, 0.0, 28.254]], "elements": ["O", "O", "O", "O", "Th", "Th", "Th", "Th", "O", "O", "O", "O", "O", "O", "O", "O", "Th", "Th", "Th", "Th", "O", "O", "O", "O", "O", "O", "O", "O", "Th", "Th", "Th", "Th", "O", "O", "O", "O", "O", "O", "O", "O", "Th", "Th", "Th", "Th", "O", "O", "O", "O", "O", "O", "O", "O", "Th", "Th", "Th", "Th", "O", "O", "O", "O", "Ti", "Ti", "Ti", "Ti", "Ti", "Ti", "Ti", "Ti", "Ti", "Ti", "Ti", "Ti", "Ti", "Ti", "Ti", "Ti", "Ti", "Ti", "Ti", "Ti", "Ti", "Ti", "Ti", "Ti", "Ti", "Ti", "Ti", "Ti", "Ti", "Ti", "Ti", "Ti", "Ti", "Ti", "Ti", "Ti", "Ti", "Ti", "Ti", "Ti", "Ti", "Ti", "Ti", "Ti", "Ti", "Ti", "Ti", "Ti"], "positions_angstrom": [[-9.876, 4.272, 5.5], [-5.926, 4.272, 5.5], [-1.975, 4.272, 5.5], [-13.827, 4.272, 5.5], [-11.851, 0.001, 5.588], [-7.9, 0.001, 5.588], [-3.95, 0.001, 5.588], [-15.801, 0.001, 5.588], [-9.876, 1.316, 5.5], [-5.926, 1.316, 5.5], [-1.975, 1.316, 5.5], [-13.827, 1.316, 5.5], [-11.851, 1.381, 7.403], [-7.901, 1.381, 7.403], [-3.95, 1.381, 7.403], [-15.802, 1.381, 7.403], [-9.876, 2.794, 7.338], [-5.925, 2.794, 7.338], [-1.975, 2.794, 7.338], [-13.826, 2.794, 7.338], [-11.851, 4.206, 7.403], [-7.901, 4.206, 7.403], [-3.95, 4.206, 7.403], [-15.802, 4.206, 7.403], [-9.876, 4.19, 9.384], [-5.926, 4.19, 9.384], [-1.975, 4.19, 9.384], [-13.827, 4.19, 9.384], [-11.852, 0.0, 9.384], [-7.901, 0.0, 9.384], [-3.95, 0.0, 9.384], [0.0, 0.0, 9.384], [-9.876, 1.397, 9.384], [-5.926, 1.397, 9.384], [-1.975, 1.397, 9.384], [-13.827, 1.397, 9.384], [-11.852, 1.461, 11.308], [-7.902, 1.414, 11.265], [-3.952, 1.405, 11.416], [-15.799, 1.4, 11.306], [-9.908, 2.803, 11.277], [-5.921, 2.776, 11.422], [-1.98, 2.78, 11.436], [-13.802, 2.802, 11.302], [-11.851, 4.264, 11.451], [-7.967, 4.158, 11.349], [-3.956, 4.171, 11.399], [-15.722, 4.173, 11.379], [-10.08, 4.236, 14.142], [-6.032, 4.168, 13.384], [-1.876, 4.185, 13.368], [-13.637, 4.244, 14.105], [-11.841, 0.283, 13.405], [-7.956, 0.028, 13.151], [-3.999, -0.016, 13.348], [-15.748, 0.02, 13.216], [-9.78, 1.587, 13.211], [-6.087, 1.314, 13.382], [-1.841, 1.311, 13.388], [-13.892, 1.568, 13.236], [-11.821, 3.79, 15.645], [-11.786, 6.699, 16.18], [-14.166, 5.275, 15.859], [-17.565, 4.016, 15.37], [-14.142, 7.952, 15.137], [-17.512, 6.9, 15.48], [-19.773, 5.443, 16.251], [-22.104, 4.012, 15.381], [-19.803, 8.231, 16.044], [-22.24, 6.798, 15.59], [-25.174, 5.246, 15.855], [-25.292, 7.996, 15.071], [-10.858, 5.294, 18.131], [-10.558, 8.223, 17.89], [-13.57, 6.829, 18.062], [-16.164, 5.444, 17.754], [-13.343, 3.911, 17.956], [-15.924, 8.268, 17.624], [-18.508, 6.863, 18.087], [-21.52, 5.361, 18.058], [-18.476, 3.974, 18.055], [-21.394, 8.171, 18.026], [-24.01, 6.777, 17.869], [-23.885, 3.862, 17.821], [-11.928, 3.997, 20.338], [-11.928, 6.791, 20.338], [-14.562, 5.394, 20.338], [-17.196, 3.997, 20.338], [-14.562, 8.187, 20.338], [-17.196, 6.791, 20.338], [-19.829, 5.394, 20.338], [-22.463, 3.997, 20.338], [-19.829, 8.187, 20.338], [-22.463, 6.791, 20.338], [-25.097, 5.394, 20.338], [-25.097, 8.187, 20.338], [-11.05, 5.394, 22.651], [-11.05, 8.187, 22.651], [-13.684, 6.791, 22.651], [-16.318, 5.394, 22.651], [-13.684, 3.997, 22.651], [-16.318, 8.187, 22.651], [-18.951, 6.791, 22.651], [-21.585, 5.394, 22.651], [-18.951, 3.997, 22.651], [-21.585, 8.187, 22.651], [-24.219, 6.791, 22.651], [-24.219, 3.997, 22.651]]}, "notes_on_the_results": {"warnings": ["The ceramic's top, from which the height is taken, is at its highest O, and 0.87 Å above the bare face's. Of the atoms in its outer 1 Å, 5 of 8 O have risen by 0.11 to 0.87 Å and 2 of 4 Th have risen by 0.16 to 0.22 Å. The rest have kept their heights within 0.1 Å."]}, "run_times": ["search of a film's placings with PET-MAD (108 atoms): 91 s on 16 vCPUs (AMD EPYC).", "r²SCAN+rVV10 relaxation of a slab, 5 runs (48 to 108 atoms): 84 to 1,531 s each on 16 vCPUs (AMD EPYC, Intel Xeon).", "r²SCAN+rVV10 levels of a slab (108 atoms): 280 s on 16 vCPUs (Intel Xeon)."]}